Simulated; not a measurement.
{"formula": "Nb2V3Mn", "space_group": "P6_3/mmc", "property": "Bader charges", "method": {"name": "r²SCAN, with Bader's analysis of the density", "program": "our DFT code", "known_error": "In our tests on over 100 crystals, our DFT code's and VASP's mean charges of an element differed by 0.01 e in the median, and by about 0.3 e at most, in perchlorates, where our DFT code's match a calculation with all the electrons."}, "notes": ["A Bader charge is not an oxidation state: in a salt it's usually smaller, and in an alloy it also counts how the atoms share the space.", "Our own script averages the atoms' charges, and gives any maximum of the density on a bond between two like atoms of a non-metal or metalloid to those atoms.", "Electrons between the atoms, as in an electride, count as an atom's unless the density has a maximum there.", "The remaining notes are on the crystal's structure and ground state.", "r²SCAN can give a metal moments that are too large, or that the real one lacks, and can choose the wrong order."], "caution": "The crystal's structure or ground state is in some doubt; see the notes after the results.", "structure": {"cell": {"a": 5.077, "c": 7.909}, "sites": [["Nb", "4f", "1/3", "2/3", 0.0591], ["V", "6h", 0.833, 0.666, 0.25], ["Mn", "2a", 0, 0, 0]], "relaxed_in": "r²SCAN", "starting_structure": "a calculated one from the Open Quantum Materials Database"}, "values": {"mean_charges_e": {"Nb": 0.5, "V": 0.07, "Mn": -1.22}, "mean_basin_volumes_Å3": {"Nb": 16.6, "V": 13.0, "Mn": 16.2}}, "ground_state": {"method": "r²SCAN", "program": "our DFT code", "energy_above_hull_meV_per_atom": 16, "magnetic_order": "antiferromagnetic"}, "notes_on_the_results": {"notes": ["The remaining notes are on the crystal's structure and ground state.", "Another structure of this formula, one built by analogy with a form of Ta₂V₃Mn, in space group R-3m, lies 16 meV per atom below the crystal.", "In its magnetic order, a distortion strains the crystal by up to 0.2%, which is averaged out in the structure that is given."]}, "run_times": {"this_property": ["Our DFT code, r²SCAN single point with Bader charges (24 atoms, 240 k-points, spin-polarised): 82 s on 16 vCPUs (AMD EPYC)."]}}